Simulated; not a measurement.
{"material": "amorphous SiO₂/largely crystalline HfO₂ with an oxide layer of 50% Be and 50% Ge", "family": "dipole layers between amorphous silica and largely crystalline hafnia", "design": {"dopant": "Be", "codopant": "Ge", "share": 50}, "added_cations_1e14_per_cm2": {"Be": 3.63, "Ge": 3.63}, "method": "Learned potentials made this structure. NEP89 quenched the two films, and PET-MAD relaxed them, and then, with every mass set to 25 u, melted the middle of the stack at 5000 K, held it at 3200 K for 4.5 ps, cooled it to 1400 K in 9 ps and then to 100 K, and relaxed it. r²SCAN at 500 eV (PAW, Γ point, dipole correction) then relaxed it for up to 12 steps, towards 0.12 eV/Å. Atoms tagged 0 stayed where the potentials put them, and those tagged 2 moved as one body. The undoped stacks' and crystalline oxides' values were calculated beforehand in the DFT code, with the same PAW files. A threshold shift is the vacuum step of a blank, which is the same stack with a layer of HfO₂, less this stack's.", "check_against_measurements": "This method missed its check: for six elements, differences between mean shifts were 0.32 V off, where 0.25 was allowed and predicting no change gives 0.44. That supports a large change's direction, and not its size. The other quantities are unchecked. No measured shift was compared for Be. No measured shift was compared for Ge.", "limits": "There is no silicon channel, gate metal or fixed charge, and the layer was put at the interface by hand. The potentials have no explicit long-range electrostatics. PET-MAD's energies favour large dipoles more than r²SCAN's do, so it probably exaggerates differences between layers. The slab's free faces can set its gap. The melt's height is fixed by an assumed volume for each oxide, which the added thickness mostly repeats.", "note": "This is one small glass. Its step scatters from glass to glass by 0.6 to 1.2 V, depending on the layer, so only the mean of many is a prediction. A state's shares are as the DFT code divides it among the atoms, and another division would give other shares.", "zero_of_the_shifts": "The blank only adds HfO₂ to HfO₂, which should shift nothing, yet its vacuum step lies 0.26 ± 0.05 V from that of the stack with no layer, for an unknown cause. So the zero of these shifts is unsure by about that much, and those from the blank were mostly more negative than the measured ones.", "threshold_shift_of_all_cells_V": {"mean": 0.158, "standard_error": 0.072, "cells": 126, "mean_from_the_stack_with_no_layer": 0.423}, "r2SCAN": {"vacuum_step_hafnia_less_silica_eV": -1.084, "slab_gap_eV": 3.567, "highest_filled_state_shares": {"Si": 0.0, "O": 0.96, "Hf": 0.04, "Ge": 0.0, "Be": 0.0}, "lowest_empty_state_shares": {"Si": 0.0, "O": 0.48, "Hf": 0.3, "Ge": 0.21, "Be": 0.0}, "threshold_shift_V": -0.396, "largest_force_left_eV_per_angstrom": 0.078, "dopants": {"Be": {"effective_coordination_number": 2.95, "oxygen_bond_angstrom": 1.553, "share_of_its_oxygens_on_Si": 0.54, "share_of_its_oxygens_on_Hf": 0.54}, "Ge": {"effective_coordination_number": 3.96, "oxygen_bond_angstrom": 1.761, "share_of_its_oxygens_on_Si": 0.44, "share_of_its_oxygens_on_Hf": 0.56}}, "Si_O_Si_bridges": 39, "oxygens_on_one_Si": 18, "O_O_bonds": 0}, "structure_from_the_learned_potentials": {"cell_angstrom": [10.5, 10.5, 28.0], "elements": "Si O Si O O O O O O Si O O Si O O O Si O O O Si O O O Si O O O O O Si O Si Si Si Si Si Si O O O O O Si Si O O O Si O O Si O Si Si O O Si O Si O O O O Si O O O O O Si O O Hf O O O O O O O O Hf Hf O Hf O O Hf O O O O O O O O O Hf Hf Hf Hf Hf Hf Hf O Hf O O O O O Hf Hf Hf Hf O O O Hf O O O Hf O O O Hf O O O O O Hf Hf O O O O Hf O Hf O O O O Ge O O O Ge O O O O Be O Be O O Be Ge Be Ge", "tags": "00101001100001000111111100000101000011100011011011010110011001000110111021122122111211212121211222121211122111121121221122221122221212211212122111111111111111111111", "positions_angstrom": [[4.132, 8.754, 5.779], [2.688, 8.373, 5.078], [8.055, 9.748, 12.194], [7.721, 10.191, 6.14], [5.51, 5.954, 9.798], [3.812, 10.216, 6.387], [1.936, 1.716, 5.898], [5.396, 1.579, 9.796], [5.243, 8.056, 11.614], [5.612, 3.394, 6.491], [0.353, 2.418, 7.988], [10.269, 0.332, 6.494], [8.254, 7.881, 8.315], [9.393, 2.453, 10.18], [8.756, 3.938, 7.75], [3.432, 5.638, 8.198], [9.342, 2.672, 8.581], [2.902, 1.49, 10.757], [4.077, 1.702, 15.318], [7.18, 4.239, 10.045], [4.58, 6.789, 10.846], [4.293, 3.806, 10.281], [9.646, 3.013, 12.709], [1.274, 6.356, 9.676], [0.407, 1.832, 6.449], [3.043, 1.366, 8.167], [9.001, 9.326, 8.298], [4.945, 4.82, 6.068], [0.233, 7.231, 5.399], [3.991, 5.696, 11.952], [9.237, 6.753, 5.837], [3.442, 7.52, 9.963], [8.638, 3.799, 6.123], [2.546, 6.866, 8.822], [3.883, 5.871, 6.642], [1.753, 7.31, 5.925], [0.676, 5.535, 10.914], [9.985, 2.866, 14.286], [4.286, 9.904, 9.87], [9.83, 2.774, 5.622], [2.514, 5.866, 5.747], [5.71, 3.415, 8.095], [0.55, 1.635, 14.479], [2.294, 8.399, 15.464], [7.04, 8.724, 5.921], [4.551, 0.18, 12.381], [0.257, 6.442, 12.224], [8.46, 1.379, 8.103], [5.635, 4.299, 9.49], [9.083, 0.491, 12.055], [4.424, 7.41, 6.667], [9.31, 7.014, 12.726], [5.634, 8.903, 5.117], [3.383, 4.212, 11.541], [8.818, 2.075, 11.649], [9.16, 6.843, 7.46], [8.917, 5.226, 5.41], [3.882, 1.008, 9.57], [8.002, 7.181, 9.739], [3.354, 1.25, 6.599], [6.888, 8.104, 7.443], [9.79, 4.971, 10.304], [7.098, 3.296, 5.826], [4.581, 2.198, 6.087], [8.854, 0.055, 7.253], [5.509, 4.167, 14.492], [7.228, 2.198, 11.723], [1.863, 7.658, 7.544], [5.616, 4.925, 16.996], [8.12, 5.996, 12.227], [5.104, 9.655, 11.263], [8.114, 7.74, 5.175], [9.187, 1.612, 22.868], [7.08, 3.636, 15.715], [10.166, 6.209, 18.377], [6.378, 1.61, 22.918], [9.188, 5.115, 22.866], [8.003, 8.664, 19.331], [1.448, 3.361, 21.107], [3.943, 8.611, 22.869], [10.435, 2.388, 18.776], [7.108, 5.004, 19.172], [4.413, 6.03, 15.57], [10.482, 10.359, 22.495], [8.627, 7.523, 17.034], [5.926, 3.251, 18.855], [3.938, 1.617, 22.864], [1.141, 7.537, 16.331], [7.815, 1.612, 21.396], [4.908, 0.039, 18.093], [3.979, 6.86, 20.91], [1.121, 0.292, 17.0], [9.194, 8.613, 22.869], [4.113, 2.766, 18.201], [1.202, 5.031, 17.032], [3.935, 5.115, 22.87], [6.377, 5.11, 22.92], [3.973, 3.368, 20.91], [6.92, 6.27, 17.655], [5.232, 6.862, 22.495], [4.198, 8.637, 18.041], [2.567, 5.113, 21.394], [1.624, 3.317, 18.58], [3.33, 1.214, 17.168], [7.694, 8.473, 15.258], [6.698, 3.362, 21.106], [10.485, 6.862, 22.491], [2.32, 5.11, 19.309], [8.28, 5.071, 16.401], [6.961, 1.606, 19.407], [8.906, 0.339, 17.972], [9.224, 3.36, 20.912], [10.085, 5.995, 16.164], [0.249, 0.43, 18.902], [7.815, 5.112, 21.395], [1.727, 6.755, 18.372], [9.227, 10.36, 20.911], [1.128, 5.112, 22.917], [3.02, 4.488, 15.069], [6.938, 10.309, 18.544], [1.128, 1.611, 22.922], [6.384, 8.613, 22.921], [6.701, 10.361, 21.103], [5.228, 3.362, 22.493], [3.564, 6.769, 17.261], [3.239, 9.385, 16.416], [6.703, 6.863, 21.109], [5.235, 10.36, 22.494], [1.451, 10.362, 21.107], [3.978, 10.358, 20.912], [1.48, 9.447, 14.508], [9.228, 6.863, 20.909], [6.772, 10.106, 11.12], [2.57, 8.613, 21.395], [2.564, 1.612, 21.396], [2.215, 1.347, 19.106], [0.179, 4.221, 14.948], [1.454, 6.864, 21.101], [9.364, 10.024, 15.416], [10.478, 3.36, 22.495], [5.979, 7.918, 18.293], [7.82, 8.612, 21.396], [1.135, 8.61, 22.918], [2.702, 8.374, 19.232], [1.979, 2.72, 16.693], [6.208, 7.117, 15.598], [4.041, 3.177, 14.45], [0.299, 8.723, 18.876], [1.787, 4.409, 11.359], [3.643, 2.973, 12.707], [9.402, 7.74, 18.839], [7.117, 9.962, 16.508], [9.233, 7.107, 14.388], [8.582, 2.541, 15.037], [9.029, 8.449, 12.012], [6.447, 1.298, 10.81], [7.306, 9.405, 13.59], [3.644, 1.354, 12.036], [3.266, 7.388, 14.673], [6.659, 2.485, 17.145], [1.643, 4.031, 15.858], [0.502, 0.124, 15.347], [8.522, 0.166, 16.519], [8.17, 5.597, 10.5]]}, "structure_after_r2SCAN": {"cell_angstrom": [10.5, 10.5, 28.0], "elements": "Si O Si O O O O O O Si O O Si O O O Si O O O Si O O O Si O O O O O Si O Si Si Si Si Si Si O O O O O Si Si O O O Si O O Si O Si Si O O Si O Si O O O O Si O O O O O Si O O Hf O O O O O O O O Hf Hf O Hf O O Hf O O O O O O O O O Hf Hf Hf Hf Hf Hf Hf O Hf O O O O O Hf Hf Hf Hf O O O Hf O O O Hf O O O Hf O O O O O Hf Hf O O O O Hf O Hf O O O O Ge O O O Ge O O O O Be O Be O O Be Ge Be Ge", "tags": "00101001100001000111111100000101000011100011011011010110011001000110111021122122111211212121211222121211122111121121221122221122221212211212122111111111111111111111", "positions_angstrom": [[4.132, 8.754, 5.779], [2.688, 8.373, 5.078], [8.063, 9.857, 12.082], [7.721, 10.191, 6.14], [5.514, 5.977, 9.772], [3.812, 10.216, 6.387], [1.936, 1.716, 5.898], [5.354, 1.651, 9.811], [5.278, 8.101, 11.562], [5.612, 3.394, 6.491], [0.353, 2.418, 7.988], [10.269, 0.332, 6.494], [8.254, 7.881, 8.315], [9.388, 2.513, 10.166], [8.756, 3.938, 7.75], [3.432, 5.638, 8.198], [9.342, 2.672, 8.581], [2.874, 1.497, 10.763], [4.055, 1.945, 15.22], [7.147, 4.253, 10.065], [4.594, 6.838, 10.806], [4.227, 3.864, 10.226], [9.589, 3.183, 12.627], [1.278, 6.384, 9.681], [0.407, 1.832, 6.449], [3.043, 1.366, 8.167], [9.001, 9.326, 8.298], [4.945, 4.82, 6.068], [0.233, 7.231, 5.399], [3.977, 5.761, 11.909], [9.237, 6.753, 5.837], [3.458, 7.564, 9.921], [8.638, 3.799, 6.123], [2.546, 6.866, 8.822], [3.883, 5.871, 6.642], [1.753, 7.31, 5.925], [0.636, 5.591, 10.911], [9.939, 3.093, 14.203], [4.296, 9.943, 9.841], [9.83, 2.774, 5.622], [2.514, 5.866, 5.747], [5.71, 3.415, 8.095], [0.51, 1.874, 14.375], [2.236, 8.657, 15.282], [7.04, 8.724, 5.921], [4.576, 0.223, 12.35], [0.21, 6.535, 12.188], [8.46, 1.379, 8.103], [5.611, 4.312, 9.48], [9.109, 0.588, 12.006], [4.424, 7.41, 6.667], [9.265, 7.135, 12.655], [5.634, 8.903, 5.117], [3.345, 4.286, 11.497], [8.803, 2.163, 11.626], [9.16, 6.843, 7.46], [8.917, 5.226, 5.41], [3.858, 1.039, 9.576], [7.974, 7.194, 9.732], [3.354, 1.25, 6.599], [6.888, 8.104, 7.443], [9.758, 5.03, 10.285], [7.098, 3.296, 5.826], [4.581, 2.198, 6.087], [8.854, 0.055, 7.253], [5.46, 4.425, 14.361], [7.213, 2.239, 11.708], [1.863, 7.658, 7.544], [5.545, 5.2, 16.885], [8.081, 6.084, 12.209], [5.122, 9.702, 11.227], [8.114, 7.74, 5.175], [9.119, 1.975, 22.675], [7.043, 3.907, 15.575], [10.131, 6.514, 18.233], [6.31, 1.972, 22.725], [9.12, 5.477, 22.673], [7.946, 9.017, 19.15], [1.38, 3.724, 20.914], [3.875, 8.973, 22.676], [10.362, 2.704, 18.594], [7.075, 5.335, 19.021], [4.351, 6.293, 15.41], [10.414, 10.722, 22.302], [8.575, 7.805, 16.91], [5.841, 3.601, 18.674], [3.87, 1.98, 22.671], [1.08, 7.829, 16.174], [7.748, 1.974, 21.202], [4.839, 0.338, 17.926], [3.911, 7.223, 20.716], [1.07, 0.547, 16.859], [9.126, 8.976, 22.676], [4.034, 3.082, 18.039], [1.151, 5.317, 16.872], [3.867, 5.477, 22.677], [6.309, 5.473, 22.726], [3.905, 3.731, 20.716], [6.852, 6.568, 17.503], [5.164, 7.224, 22.302], [4.156, 8.927, 17.836], [2.499, 5.475, 21.2], [1.539, 3.659, 18.396], [3.257, 1.505, 17.052], [7.641, 8.729, 15.16], [6.63, 3.724, 20.912], [10.417, 7.224, 22.298], [2.258, 5.454, 19.131], [8.213, 5.35, 16.281], [6.876, 1.958, 19.23], [8.835, 0.666, 17.793], [9.156, 3.723, 20.718], [10.021, 6.26, 16.051], [0.17, 0.749, 18.736], [7.747, 5.474, 21.202], [1.673, 7.104, 18.209], [9.159, 10.722, 20.718], [1.061, 5.475, 22.723], [2.956, 4.734, 14.918], [6.872, 10.658, 18.366], [1.06, 1.973, 22.729], [6.316, 8.976, 22.728], [6.634, 10.723, 20.91], [5.16, 3.724, 22.3], [3.512, 7.058, 17.089], [3.192, 9.644, 16.21], [6.635, 7.225, 20.915], [5.167, 10.722, 22.3], [1.383, 10.724, 20.914], [3.91, 10.721, 20.719], [1.412, 9.694, 14.327], [9.16, 7.226, 20.716], [6.78, 10.183, 11.012], [2.502, 8.975, 21.202], [2.496, 1.975, 21.203], [2.132, 1.687, 18.945], [0.117, 4.467, 14.816], [1.386, 7.226, 20.908], [9.312, 10.262, 15.285], [10.41, 3.723, 22.302], [5.936, 8.229, 18.125], [7.752, 8.974, 21.203], [1.067, 8.973, 22.725], [2.654, 8.729, 19.03], [1.905, 2.999, 16.535], [6.147, 7.368, 15.451], [4.0, 3.419, 14.368], [0.223, 9.029, 18.74], [1.744, 4.471, 11.372], [3.63, 3.067, 12.651], [9.332, 8.028, 18.723], [7.051, 10.252, 16.342], [9.179, 7.323, 14.296], [8.542, 2.77, 14.961], [9.0, 8.543, 11.891], [6.442, 1.356, 10.773], [7.281, 9.573, 13.459], [3.631, 1.386, 12.036], [3.192, 7.621, 14.497], [6.564, 2.77, 16.976], [1.574, 4.305, 15.704], [0.451, 0.351, 15.211], [8.452, 0.454, 16.345], [8.131, 5.622, 10.499]]}, "run_times": ["melt and quench of 2 cells with the learned potential PET-MAD, 64 runs (164 atoms): 3,076 to 6,267 s each on 4 vCPUs (AMD EPYC).", "r²SCAN relaxation, 128 runs (164 atoms): 103 to 547 s each on 16 vCPUs (AMD EPYC, Intel Xeon).", "HSE06 single point, 4 runs (164 atoms): 415 to 1,285 s each on 16 vCPUs (AMD EPYC, Intel Xeon)."]}